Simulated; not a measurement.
{"formula": "Y3AgAl", "space_group": "Cmcm", "property": "electric field gradients and quadrupole couplings", "method": {"name": "r²SCAN", "program": "dft", "known_error": "These runs use the DFT code's usual PAW data, as the ground state did."}, "notes": ["The gradients are for atoms at rest. Vzz is the tensor's principal value of largest size. A coupling is the size of eQVzz/h, for the isotope's tabulated quadrupole moment Q (Stone, IAEA, INDC(NDS)-0833, 2021). A site's number counts its element's sites in the structure's order.", "The gradients are those of the magnetic state, whose order, uneven filling of the orbitals or slight distortion can give a site a gradient or an asymmetry that the structure's symmetry forbids. Where it makes a site's atoms differ, the largest is given. An NQR line leaves out the hyperfine field of that order, which would split it.", "The remaining notes are on the crystal's structure and ground state.", "r²SCAN can give a metal moments that are too large, or that the real one lacks, and can choose the wrong order."], "caution": "Some of these results are doubtful; see the notes after them.", "values": {"sites": {"Y1": {"Vzz_1e21_V_per_m2": -1.19, "asymmetry": 0.18}, "Y2": {"Vzz_1e21_V_per_m2": 0.36, "asymmetry": 0.95}, "Y3": {"Vzz_1e21_V_per_m2": -1.18, "asymmetry": 0.6}, "Ag": {"Vzz_1e21_V_per_m2": -1.16, "asymmetry": 0.43}, "Al": {"Vzz_1e21_V_per_m2": -0.08, "asymmetry": 0.13, "Vzz_axis": "towards a neighbouring Y", "isotope": "27Al", "quadrupole_coupling_size_MHz": 0.3, "highest_NQR_line_MHz": 0.09}}}, "structure": {"cell": {"a": 5.154, "b": 19.497, "c": 5.191}, "sites": [["Y", "4c", 0, 0.0639, 0.25], ["Y", "4c", 0, 0.2491, 0.25], ["Y", "4c", 0, 0.4337, 0.25], ["Ag", "4c", 0, 0.6573, 0.25], ["Al", "4c", 0, 0.8432, 0.25]], "relaxed_in": "r²SCAN", "starting_structure": "a calculated one from the Alexandria database"}, "ground_state": {"method": "r²SCAN", "program": "dft", "energy_above_hull_meV_per_atom": 38, "magnetic_order": "antiferromagnetic"}, "notes_on_the_results": {"notes": ["At Al, a coarser mesh of k-points changes the gradient by 10%.", "At Y1, Y2, Y3 and Ag, a coarser mesh of k-points may change the gradient by up to a quarter, or by 0.04 × 10²¹ V/m² where it is small.", "Where the asymmetry is near 1, Vzz's sign and axis say little."]}, "run_times": {"this_property": ["r²SCAN single point with electric field gradients (20 atoms, 350 k-points, spin-polarised): 4.0 min on 16 vCPUs (Intel Xeon).", "r²SCAN single point with electric field gradients on a coarser k-mesh as a check (20 atoms, 168 k-points, spin-polarised): 2.9 min on 16 vCPUs (Intel Xeon).", "Together these used 1.8 vCPU-hours."]}}